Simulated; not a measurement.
{"formula": "Ba4NpHf3O12", "space_group": "Im-3m", "property": "magnetic ordering temperature, exchange couplings and magnons", "method": {"name": "r²SCAN+U (U = 1 eV on Np) fit to collinear orders' energies, with a classical Monte Carlo", "program": "The DFT code and UppASD 6.0.2", "known_error": "Our tests had too few crystals with such spins to give its error."}, "notes": ["These values belong to the calculated collinear order, which may well not be the real one, and another order would have others.", "The couplings are from the energies of collinear orders, with the relaxed crystal held. 4 runs were made, in cells of up to 40 atoms. The k-meshes have 18 to 27 points.", "The Curie–Weiss temperature is much rougher than an ordering temperature, and can have the wrong sign where couplings compete.", "With the same couplings, quantum spins S would have mean-field and Curie–Weiss temperatures (S + 1)/S times as large as these classical ones.", "With a U the couplings and magnons may still be too strong. Classical spins order too low, which can hide that in the temperature.", "The remaining notes are on the crystal's structure and ground state.", "The ground state's moments on neptunium are the spins alone, without the orbital moments that spin–orbit coupling brings. The real moments on neptunium, and their order, may be quite different, or they may vanish.", "With spin–orbit coupling a gap in r²SCAN+U is usually too narrow, so it needn't be nearer the real one than the gap without.", "r²SCAN+U can choose the wrong magnetic order, or give one to a crystal that really has none."], "caution": "Some of these results are doubtful; see the notes after them.", "structure": {"cell": {"a": 8.488}, "sites": [["Ba", "8c", 0.25, 0.25, 0.25], ["Np", "2a", 0, 0, 0], ["Hf", "6b", 0, 0.5, 0.5], ["O", "12d", 0.25, 0, 0.5], ["O", "12e", 0.2591, 0, 0]], "relaxed_in": "r²SCAN+U (U = 1 eV on Np)", "starting_structure": "a calculated one from the Alexandria database"}, "values": {"neel_temperature_K": null}, "ground_state": {"method": "r²SCAN+U", "program": "dft", "energy_above_hull_meV_per_atom": 25, "magnetic_order": "antiferromagnetic"}, "notes_on_the_results": {"notes": ["Because of the f moments of Np, none of the figures below is given as a value.", "They are fitted to E = −Σ J e·e over pairs of unit vectors, so a positive J favours parallel spins. There are 2 couplings, out to 8.5 Å, which take in those of longer bonds. They have as many terms as there are energies, so nothing tests the fit. The spins are Np 3.0 μB, by the orders' net moments. Spin–orbit coupling is left out, and the functional describes the f moments of Np badly, so what follows may be far from the truth.", "The chief couplings in meV, each with the first atom's number of such neighbours and how their spins lie: Np–Np 0.00 (8 at 7.35 Å, half opposed), −0.13 (6 at 8.49 Å, 67% opposed).", "All of one atom's couplings add up to: Np +0.27 meV. In such a sum each counts as positive where it favours this order. In the model, parallel spins lie 0.55 meV per spin above this order, with the structure held.", "Cooled in UppASD, the model ends in a spiral or canted state, 0.27 meV per spin below this order. That gain is 66.7% of the cooled state's energy. In that state the Np–Np pairs at 7.35 Å that are opposed in this order have a mean cosine of 0.00, and the Np–Np pairs at 8.49 Å that are parallel in this order have a mean cosine of −1.00.", "In a classical Monte Carlo (UppASD) the cooled state orders at 2.2 K, against 3.1 K in mean field. That state isn't the collinear order that was calculated. The order's stiffness depends on distant couplings, which stand in for all longer ones, so the Monte Carlo's figure is rough. The Curie–Weiss temperature is −3.2 K for these classical spins.", "The remaining notes are on the crystal's structure and ground state.", "The spins lie 7.4 Å or more apart and hardly couple, so they would be paramagnetic at all but the lowest temperatures.", "The ground state's band edges weren't searched for again with spin–orbit coupling, so its gap with that may be too wide."]}, "run_times": {"this_property": ["r²SCAN+U single point, 2 runs (40 atoms, 18 k-points, spin-polarised): 46 to 94 s each on 16 vCPUs (Intel Xeon).", "r²SCAN+U single point, 2 runs (40 atoms, 3×3×3 k-mesh, spin-polarised): 2.0 to 2.9 min each on 4 vCPUs (Intel Xeon).", "UppASD, classical Heisenberg Monte Carlo temperature scan with the model's ground state (2 spins and 14 couplings per cell, supercells of some thousands of spins): 19 s on 16 vCPUs (Intel Xeon).", "Together these used 62 vCPU-minutes."]}}